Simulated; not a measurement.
{"formula": "Ca2Cu3In5", "space_group": "Cmc2_1", "property": "relaxed structure and formation energy", "method": {"name": "r²SCAN", "program": "dft", "known_error": "On alloys and other crystals with few anions or none in our tests, it missed measured formation enthalpies by 0.05 eV per atom and volumes by 1.5% on average. Its competing phases and elements may have used any of our builds. Put on one zero, their energies agreed within 0.13 meV per atom in nine of ten, but about one magnetic run in fifty ended in another state."}, "notes": ["A learned potential took the relaxation's first steps, and DFT finished it. No distortion of lower symmetry was looked for, except any that an order of spins or orbitals brings, so the crystal may be unstable against one.", "The hull is built from a list of measured and predicted phases of these elements, in the same method. Most of those were relaxed by a learned potential and then loosely by DFT, which in a few left the potential's cell as it was.", "In our tests the cohesive energies of 22 transition metals missed by 0.4 eV per atom on average, and a compound carries its elements' errors in proportion.", "The states at the Fermi level are averaged over about 0.1 eV.", "A label such as Ca1 counts that element's sites, in the structure's order.", "The formation energy is relative to fcc Ca, fcc Cu and tetragonal In.", "Our list of phases has no other structure of this formula, so none was compared."], "values": {"formation_energy_eV_per_atom": -0.309, "energy_above_hull_meV_per_atom": 60, "cohesive_energy_eV_per_atom": 3.09, "band_gap_eV": 0.0, "states_at_fermi_level_per_eV_per_atom": 0.38, "unenhanced_sommerfeld_coefficient_mJ_per_K2_per_mol_of_atoms": 0.89, "density_g_per_cm3": 6.62, "volume_Å3_per_atom": 21.19, "magnetic_order": "none", "dimensions_of_bonding": 3, "is_polar": true, "nearest_neighbours_Å": {"Cu–In": 2.66, "Ca–Cu": 2.97}, "neighbours": {"Ca1": "5 Cu (1 at 2.97, 2 at 3.11 and 2 at 3.25 Å) and 8 In at 3.23 to 3.49 Å", "Ca2": "4 Cu (2 at 3.10 and 2 at 3.39 Å) and 10 In at 3.20 to 3.58 Å", "Cu1": "6 In at 2.66 to 3.01 Å and 3 Ca (1 at 2.97 and 2 at 3.10 Å)", "Cu2": "7 In (2 at 2.71 and 5 at 2.74 Å) and 2 Ca at 3.39 Å", "Cu3": "5 In at 2.67 to 2.81 Å and 4 Ca (2 at 3.11 and 2 at 3.25 Å)", "In1": "3 Cu (2 at 2.67 and 1 at 2.76 Å), 5 In (1 at 3.00, 2 at 3.34 and 2 at 3.43 Å) and 4 Ca (1 at 3.26, 1 at 3.33 and 2 at 3.35 Å)", "In2": "4 Cu (1 at 2.66 and 3 at 2.74 Å), 5 In (1 at 2.94, 2 at 3.21 and 2 at 3.31 Å) and 3 Ca (2 at 3.23 and 1 at 3.40 Å)", "In3": "3 Cu (2 at 2.71 and 1 at 2.74 Å), 4 In (1 at 2.94, 1 at 3.00 and 2 at 3.21 Å) and 3 Ca (2 at 3.20 and 1 at 3.38 Å)", "In4": "4 Cu (1 at 2.74, 1 at 2.78 and 2 at 3.01 Å), 5 In (1 at 3.13, 2 at 3.31 and 2 at 3.43 Å) and 3 Ca (2 at 3.49 and 1 at 3.58 Å)", "In5": "4 Cu (3 at 2.74 and 1 at 2.81 Å), 3 In (1 at 3.13 and 2 at 3.34 Å) and 5 Ca (2 at 3.23, 1 at 3.29 and 2 at 3.36 Å) [distorted cuboctahedron]"}, "shortest_distances_of_other_pairs_Å": {"Ca–Ca": 3.79}, "lowest_mixture_of_other_formulas": [{"formula": "CaIn2", "space_group": "P6_3/mmc", "share_of_atoms": 0.6, "formation_energy_eV_per_atom": -0.594, "structure_is_from": "the Materials Project"}, {"formula": "Cu7In3", "space_group": "P-1", "share_of_atoms": 0.333, "formation_energy_eV_per_atom": -0.038, "structure_is_from": "the Materials Project"}, {"formula": "Cu", "share_of_atoms": 0.067}], "energy_above_that_mixture_meV_per_atom": 60}, "structure": {"cell": {"a": 4.467, "b": 26.19, "c": 7.245}, "sites": [["Ca", "4a", 0, 0.0216, 0], ["Ca", "4a", 0, 0.3243, 0.0652], ["Cu", "4a", 0, 0.1108, 0.7466], ["Cu", "4a", 0, 0.2728, 0.5731], ["Cu", "4a", 0, 0.4536, 0.7857], ["In", "4a", 0, 0.0973, 0.3686], ["In", "4a", 0, 0.2068, 0.867], ["In", "4a", 0, 0.209, 0.2733], ["In", "4a", 0, 0.3763, 0.5219], ["In", "4a", 0, 0.4465, 0.1725]], "relaxed_in": "r²SCAN", "before_relaxation": {"source": "a calculated one from the Alexandria database", "space_group": "Cmc2_1", "cell": {"a": 4.475, "b": 26.621, "c": 7.372}, "sites": [["Ca", "4a", 0, 0.0217, 0], ["Ca", "4a", 0, 0.3241, 0.0653], ["Cu", "4a", 0, 0.111, 0.75], ["Cu", "4a", 0, 0.2722, 0.5684], ["Cu", "4a", 0, 0.455, 0.7864], ["In", "4a", 0, 0.0971, 0.3676], ["In", "4a", 0, 0.2069, 0.8635], ["In", "4a", 0, 0.2082, 0.2708], ["In", "4a", 0, 0.3759, 0.5251], ["In", "4a", 0, 0.4462, 0.173]]}}, "notes_on_the_results": {"notes": ["The relaxed crystal is itself among the listed phases, one from Alexandria.", "No lower state came from starting with parallel spins."]}, "run_times": {"relaxation_and_ground_state": ["The learned potential PET-MAD, first guess at the structure, which DFT may not use (20 atoms): 10 s on 4 vCPUs (AMD EPYC).", "r²SCAN single point, 2 runs (20 atoms): 26 s (80 k-points, light settings) and 44 s (20 k-points, spin-polarised) on 4 vCPUs (Intel Xeon).", "r²SCAN single point, 3 runs (20 atoms): from 38 s (80 k-points, spin-polarised, light settings) to 51 s (288 k-points) on 16 vCPUs (Intel Xeon), summing to 2.2 min.", "r²SCAN relaxation (20 atoms, 135 k-points, 5 steps): 46 s on 16 vCPUs (Intel Xeon).", "r²SCAN single point with band energies (20 atoms, 120 k-points, bands at 123 k-points): 77 s on 16 vCPUs (Intel Xeon).", "Together these used 73 vCPU-minutes."]}}